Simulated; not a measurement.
{"defect": "C in place of Ga", "passivant": "H", "place": "5.7 Å into the GaN from interface 1, the Ga face, (0001), of GaN under Si₃N₄", "stack": "Si₃N₄ on the polar faces of GaN", "series": ["H beside C on the Ga site of GaN in a stack of Si₃N₄ on the polar faces of GaN, by its depth at interface 1, the Ga face, (0001), of GaN under Si₃N₄"], "model": "The clean cell has 292 atoms and is 11.5 × 11.5 Å in the plane. It repeats 12 Å of GaN and 11 Å of amorphous Si₃N₄, with no vacuum. In the plane the GaN has r²SCAN's lattice constant (a = 3.184 Å). The film is one small network of about 3.0 g/cm³, which stands in for the glass. 10% of its atoms are H, which its band edges and permittivity leave out. Interface 1 has 13 Ga–N bonds to the film. Interface 2 has seven N–Si bonds to the film, with three threefold N atoms left unbonded to it. Both faces' bonding was chosen by counting electrons, to fill every bond and to offset the crystal's polarisation. In r²SCAN the highest filled level, which lies mostly on N in the film, is 0.4 eV over the channel's valence edge. The cell has one twofold N atom, five fourfold N atoms and one fivefold Si atom. The cell is one of 48 networks that were annealed by switching bonds under a model of springs, with 21 H atoms on chosen sorts of site. The learned potential PET-MAD relaxed the lowest, and r²SCAN chose among eight for a low energy, a clean gap, a small field in the channel and a usual density. The cell was aged until 47 anneals and pushes with PET-MAD proposed nothing that r²SCAN put 0.01 eV lower. r²SCAN then relaxed its atoms and its period. A real interface has many local structures, and this is only one.", "method": "Plane-wave PAW DFT in our DFT code, with waves that fade out about a cutoff of 510 eV and end at 561, the one k-point (¼, ¼, ¼) and 0.01 eV of Gaussian smearing. The meta-GGA r²SCAN and the screened hybrid HSE06 each relaxed all the atoms, at a fixed lattice. The learned potential PET-MAD, which knows no charge, relaxed 52 starts of the bare defect and 86 with the passivant, and proposed their forms. Rough neutral single points, and then the relaxed states' orbitals, suggested which charges could be stable with the Fermi level between about 0.0 and 3.5 eV on HSE06's scale below. No charge past ±4 was tried, nor past ±2 in a cell that differs from the clean one only by an O atom or an added H. r²SCAN relaxed the likeliest forms, and any that were built by rule, with the charge +3, +2, +1, 0, −1, −2 or −3 when bare and +2, +1 or 0 with the passivant. In each charge that the bare defect or the passivated one held, it also relaxed any new form among the lowest two that another learned potential found from those forms and 32 or more distortions. For the bare and the passivated defect that search had two rounds, whose starts and forms are counted together, repeats included. The second had more and other distortions, and handed up to twice as many forms to r²SCAN. Since the first binding energies suggested that the two cells had settled differently, each was then also started from the other's stable states, with the passivant taken out or put in as ions. HSE06 relaxed the lowest of them, and further starts. Each charge's lowest state was then solved again with a free spin and a search for lower electronic states. A charge counts only if it stays at the defect, and its periodic images are removed by this study's own solution of Komsa and Pasquarello's model for layered dielectrics. The single points are only of the charges that HSE06 holds. So small a cell can't show a shallow level. A layer's band edges are calculated apart, in the same functional on a k-mesh, and lined up by the potential at its inner atoms. They are the bulk material's, and lack a thin layer's confinement, though a monolayer's are those of the lone sheet. A crystal's have r²SCAN's shift from spin–orbit coupling, which nothing else has, and a glass's lie in the tails of its bands. No energy has vibrations or temperature.", "known_errors": "Against 10 measured activation energies of H₂'s reaction with dangling bonds and of the H's loss, with zero-point terms, HSE06 was 0.35 eV off on average (16% of their size). That missed our marks, but beat predicting no change between like cases. The others' mean misses were: HISS 0.36 eV (17%), r²SCAN 0.39 eV (18%). At the Si and Ge of a channel, its barriers counted from H₂ in the gas were on average 0.33 eV too low (21%), and its energies to free an H atom 0.48 eV too high (18%). Some of the measured barriers count from H₂ dissolved in the oxide, which could move that first error by 0.1 eV (6%) either way. Those are all in Si, SiGe, SiC or SiO₂, and no other material's, passivant's or step's energy was checked. r²SCAN's anharmonic X–H stretches were on average 2.6% from 12 measured ones, some of them on free surfaces. That failed our check, as it did no better between like cases than predicting no change. Against 10 measured levels of dangling bonds at Si and SiC under SiO₂, HSE06 was 0.58 eV off on average (28% of the gap). That failed our check, as it did no better between like cases than predicting no change. On Si its +1/0 levels were on average 0.31 eV too low (28%), and its 0/−1 levels 0.13 eV too high (12%). On SiC those of a C adatom over a second-layer C, which may not be the measured centre, were 2.01 eV too high (62%). On the hollow site, which was tried afterwards, its +1/0 level was 0.43 eV too low (13%), and its 0/−1 level 0.92 eV too high (28%). Against 46 measured levels of main-group defects in bulk crystals, placed in the middle of such stacks' channels, HSE06 gave a value for 43, and was 0.13 eV off on average (7% of the gap). That missed our marks, but beat predicting no change between like cases. Against 24 measured levels of transition metals placed likewise, HSE06 was 0.18 eV off on average (13% of the gap). That passed our check. Against 9 measured levels in insulators, which are less surely assigned, HSE06 gave a value for 7, and was 0.54 eV off on average (8% of the insulator's calculated gap), mostly too low. That missed our marks, but beat predicting no change between like cases. Against 36 measured valence offsets at insulators, HSE06 was 0.73 eV off on average (36% of their size), mostly too low. That missed our marks, but beat predicting no change between like cases. HSE06's isotropic hyperfine couplings were a median of 22% from 9 measured ones. That missed our marks, but beat predicting no change between like cases. This stack's HSE06 barrier for holes from amorphous Si₃N₄ into GaN, at its (0001) face, is 0.10 eV (23%) over the median of 4 laboratories' measurements, which span 1.6 eV. This stack's HSE06 barrier for holes from GaN into amorphous Si₃N₄, at its (000-1) face, is 0.51 eV (11% of the latter layer's calculated gap) under the median of 2 laboratories' measurements. At the nitride's K centre (a dangling bond on Si with three N behind it), HSE06 had the neutral's spin on that Si, as measured, at 6 of 6 sites, and the measured negative U at 2 of 6 sites (with no value at 1). The mean of its two levels was 1.22 eV too low (27% of the gap). This is no independent check. A 4×4 k-mesh moved r²SCAN's formation energies of seven defects by up to 0.03 eV (about 1%) in a stack on Si that is 12 Å wide, and a Si vacancy's by 0.18 eV (about 5%) in one of 11 Å. The search for forms had one round unless the method says two, and it can miss a lower one, above all in a glass. After one round, a harder search put some charge over 0.1 eV lower in r²SCAN in 18 of 70 random defects, by 0.55 eV on average (19% of those formation energies) and up to 1.3. After two, a third round did so in 8 of 50 others, by 0.47 eV on average (23% of those formation energies) and up to 1.0. A state with fewer than two unpaired electrons had our DFT code's light search for lower electronic states, and its standard one lowered none of 180 such states. In 139 defects, VASP's r²SCAN levels on the same structures differed by 0.02 eV on average (0.8% of the first layer's HSE06 gap). In 73 cases drawn at random, a wider search from another seed found a passivated form over 0.1 eV lower in r²SCAN for 21, by up to 3.44 eV (74% of its binding energy). In 69 cases, VASP's r²SCAN binding energy on the same structures differed by 0.03 eV on average (0.5%).", "notes": ["In HSE06's charge +2 and +1 the passivant isn't bonded to C293, as it is in the rest. A level between the two sorts moves the passivant, which may have a barrier.", "The lone interstitial: In HSE06's charge +1 it brings the new bonds N5–Ga50 and N65–H293.", "In HSE06 the valence band of amorphous Si₃N₄ reaches into the gap of GaN, to 0.57 eV, so a level or a Fermi level under that lies in that band.", "Bare: At a level outside the gap of GaN, one of the two charges would in time give its carrier to those bands. It stays at the defect here, since this thin cell's gap is wider or its own atoms hold it."], "conventions": "Edges, levels and orbitals count from each functional's own valence edge of GaN, where that layer comes nearest to the bare defect, though a lone interstitial inside that layer counts from the edge at its own place. A built-in field makes that edge vary with depth, which moves any energy that changes the charge. A binding energy is what it takes to remove the passivant, and a reaction energy is negative where passivation gives energy off. An energy at an edge or at mid-gap has the Fermi level there in GaN, and each defect in its lowest held charge. Atoms keep their numbers in the clean stack, added ones follow those, and z runs across the layers. Each near atom is at its periodic image nearest the defect, so a bond may cross the cell's edge. An IAO charge is an atom's charge in our DFT code's intrinsic atomic orbitals.", "band_edges_eV": {"HSE06": {"GaN": {"valence": 0.0, "conduction": 3.21}, "amorphous Si₃N₄": {"valence": 0.57, "conduction": 5.01}}, "HISS": {"GaN": {"valence": 0.0, "conduction": 4.06}, "amorphous Si₃N₄": {"valence": 0.46, "conduction": 5.74}}, "TASK": {"GaN": {"valence": 0.0, "conduction": 3.11}, "amorphous Si₃N₄": {"valence": 0.66, "conduction": 5.17}}, "r²SCAN": {"GaN": {"valence": 0.0, "conduction": 2.36}, "amorphous Si₃N₄": {"valence": 0.62, "conduction": 4.17}}, "G₀W₀ from HSE06, in the bulk crystal, on HSE06's scale, with no like correction to the defect's levels": {"known_error": "G₀W₀'s edges aren't shown to be better than the hybrids'. It has no vertex terms or vibrations, its gap of Si is 1.41 eV, or 26% over the 1.12 measured at room temperature, and a start from r²SCAN made seven crystals' gaps 6 to 15% narrower.", "GaN": {"valence": -0.8, "conduction": 3.11}}}, "binding_energy_eV": {"against a free H atom": {"with both in charge +1": {"HSE06": 2.39, "HISS": 2.66, "r²SCAN": 2.5}, "with both in charge 0": {"HSE06": 3.48, "HISS": 3.58, "r²SCAN": 3.42}, "at the valence edge": {"HSE06": 4.81, "HISS": 5.48, "r²SCAN": 4.26}, "at mid-gap": {"HSE06": 3.2, "HISS": 3.45, "r²SCAN": 3.08}, "at the conduction edge": {"HSE06": 3.48, "HISS": 3.58, "r²SCAN": 3.26}}, "against interstitial H, as found at one place 4.9 Å into the GaN": {"at the valence edge, where HSE06 gives that the charge +1": {"HSE06": 1.09, "r²SCAN": 1.13}, "at mid-gap, where HSE06 gives that the charge +1": {"HSE06": 1.09, "r²SCAN": 1.13}, "at the conduction edge, where HSE06 gives that the charge +1": {"HSE06": 2.98, "r²SCAN": 2.48}}}, "reaction_energy_at_mid-gap_eV": {"exchanging atoms with H₂ molecules": {"HSE06": -0.94, "HISS": -1.19, "r²SCAN": -0.75}}, "effect on the gap of GaN": {"bare, it has the charge +1 across the gap, as a fixed charge or an ionised donor; with the passivant, it has a deep level in the gap": ["HSE06", "r²SCAN"], "bare, it has a deep level in the gap; with the passivant, it has a deep level in the gap": ["HISS", "TASK"]}, "lowest_held_charges_as_the_Fermi_level_rises_through_that_gap": {"bare": {"HSE06": ["+1"], "HISS": ["+1", "0"], "TASK": ["+1", "0"], "r²SCAN": ["+1"]}, "passivated": {"HSE06": ["+2", "0"], "HISS": ["+2", "0"], "TASK": ["+2", "0"], "r²SCAN": ["+2", "0"]}}, "charge_transition_levels_eV": {"bare": {"+1/0": {"HSE06": 3.21, "HISS": 3.43, "TASK": 2.71, "r²SCAN": 2.52}}, "passivated": {"+2/+1, which are never the lowest together in HSE06": {"HSE06": 2.41, "HISS": 2.81, "TASK": 1.99, "r²SCAN": 1.77}, "+2/0": {"HSE06": 2.27, "HISS": 2.67, "TASK": 1.87, "r²SCAN": 1.69}, "+1/0, which are never the lowest together in HSE06": {"HSE06": 2.12, "HISS": 2.52, "TASK": 1.75, "r²SCAN": 1.6}}}, "agreement_of_the_functionals": {"spread_of_the_binding_energy_at_mid-gap": "0.37 eV, or 12% of HSE06's binding energy", "all_give_the_reaction_with_the_elements_one_sign": true}, "bare_at_mid-gap_in_HSE06": [{"charge": "+1", "net_spin_moment_mu_B": 0, "atoms": [{"atom": "C293", "bonds_angstrom": {"N75": 1.554, "N63": 1.561, "N73": 1.562, "N104": 1.564}, "bond_angles_degrees": [108.8, 109.5, 109.5, 109.6, 109.6, 109.8], "iao_charge": 0.45}], "new_bonds_angstrom": {"N63–C293": 1.56, "N73–C293": 1.56, "N75–C293": 1.55, "N104–C293": 1.56}, "largest_move_of_a_host_atom_angstrom": {"within 5 Å": 0.4, "beyond": 0.08}, "included_correction_for_periodic_images_eV": 0.11}], "passivated_in_HSE06": [{"charge": "+2", "net_spin_moment_mu_B": 0, "atoms": [{"atom": "C293", "bonds_angstrom": {"N104": 1.331, "N63": 1.428, "N73": 1.429}, "bond_angles_degrees": [119.5, 119.5, 120.7], "iao_charge": 0.4}, {"atom": "H294", "bonds_angstrom": {"N75": 1.007}, "iao_charge": 0.28}, {"atom": "N104", "bonds_angstrom": {"C293": 1.331, "Ga118": 1.99, "Ga108": 1.993}, "bond_angles_degrees": [108.6, 116.5, 116.7], "iao_charge": -0.58, "iao_charge_in_the_clean_stack": -0.85}, {"atom": "Ga120", "bonds_angstrom": {"N97": 1.878, "N105": 1.884, "N135": 1.917}, "bond_angles_degrees": [114.8, 119.3, 120.0], "iao_charge": 0.91, "iao_charge_in_the_clean_stack": 0.85}], "new_bonds_angstrom": {"N63–C293": 1.43, "N73–C293": 1.43, "N75–H294": 1.01, "N104–C293": 1.33}, "broken_bonds_angstrom": {"N104–Ga120": 3.02}, "largest_move_of_a_host_atom_angstrom": {"within 5 Å": 0.72, "beyond": 0.09}, "included_correction_for_periodic_images_eV": 0.4, "near_atoms_angstrom": {"C293": [-0.31, -0.6, 0.19], "H294": [0.13, 1.15, -0.32], "N63": [0.85, -1.11, -0.48], "N104": [-0.24, -0.33, 1.5], "N73": [-1.56, -0.51, -0.48], "N75": [0.36, 2.07, -0.67], "Ga48": [1.12, -1.13, -2.51], "Ga81": [2.91, -0.64, 0.09], "Ga108": [1.2, -1.24, 2.53], "Ga58": [-1.8, -0.44, -2.51], "Ga88": [0.69, -3.08, 0.08], "Ga118": [-1.95, -0.47, 2.52], "Ga82": [2.11, 2.44, 0.08], "N44": [-0.11, 0.13, -3.24], "Ga87": [-3.16, 0.87, 0.07], "Ga60": [0.32, 1.94, -2.63], "Ga86": [-2.38, -2.32, 0.05], "Ga90": [-1.01, 3.2, 0.08], "Ga120": [0.4, 2.25, 2.92], "N97": [2.07, 2.38, 2.06], "N105": [-1.01, 3.14, 2.05], "N135": [0.33, 2.01, 4.82]}}, {"charge": "+1", "net_spin_moment_mu_B": 1, "atoms": [{"atom": "C293", "bonds_angstrom": {"N104": 1.473, "N75": 1.475, "N73": 1.483}, "bond_angles_degrees": [118.3, 118.5, 118.8], "iao_charge": 0.21}, {"atom": "H294", "bonds_angstrom": {"N63": 1.036}, "iao_charge": 0.28}], "new_bonds_angstrom": {"N63–H294": 1.04, "N73–C293": 1.48, "N75–C293": 1.47, "N104–C293": 1.47}, "largest_move_of_a_host_atom_angstrom": {"within 5 Å": 0.38, "beyond": 0.12}, "hirshfeld_spins": {"C293": 0.45}, "hyperfine_couplings_MHz": [{"atom": "C293", "isotope": "C-13", "isotropic": 171.8, "principal_values": [103.6, 103.6, 308.3]}, {"atom": "H294", "isotope": "H-1", "isotropic": -22.6, "principal_values": [-52.5, -52.3, 37.2]}, {"atom": "N63", "isotope": "N-14", "isotropic": 15.6, "principal_values": [12.2, 12.2, 22.3]}, {"atom": "N75", "isotope": "N-14", "isotropic": 1.6, "principal_values": [-1.4, -1.0, 7.1]}], "localised_orbitals": [{"eV": 1.44, "spin": "up", "filling": 1.0, "share_on_the_near_atoms": 0.84, "largest_shares": {"C293": 0.32, "N75": 0.09, "N104": 0.09, "N73": 0.08}}, {"eV": 3.62, "spin": "down", "filling": 0.0, "share_on_the_near_atoms": 0.49, "largest_shares": {"C293": 0.16, "H294": 0.05, "Ga120": 0.04, "N104": 0.03}}], "included_correction_for_periodic_images_eV": 0.11}, {"charge": "0", "net_spin_moment_mu_B": 0, "atoms": [{"atom": "C293", "bonds_angstrom": {"H294": 1.083, "N75": 1.531, "N73": 1.544, "N104": 1.554}, "bond_angles_degrees": [103.1, 103.5, 104.0, 114.3, 114.7, 115.1], "iao_charge": 0.14}, {"atom": "H294", "bonds_angstrom": {"C293": 1.083}, "iao_charge": 0.2}], "new_bonds_angstrom": {"N73–C293": 1.54, "N75–C293": 1.53, "N104–C293": 1.55, "C293–H294": 1.08}, "largest_move_of_a_host_atom_angstrom": {"within 5 Å": 0.46, "beyond": 0.13}, "localised_orbitals": [{"eV": 0.94, "spin": "both", "filling": 1.0, "share_on_the_near_atoms": 0.8, "largest_shares": {"N63": 0.44, "H294": 0.1, "C293": 0.08}}], "included_correction_for_periodic_images_eV": 0.0}], "hydrogen's_vibrations_in_r²SCAN": {"charge": "+2", "stretches_with_only_that_bond's_atoms_moving_per_cm": [{"bond": "N75–H294", "length_angstrom": 1.009, "with_H": {"harmonic": 3574, "anharmonic_fundamental": 3417}, "with_D": {"harmonic": 2612, "anharmonic_fundamental": 2527}}], "harmonic_modes_of_its_H_with_all_other_atoms_held_per_cm": [821, 836, 3469], "their_zero_point_energy_eV": {"H": 0.318, "D": 0.225}}, "higher_forms_with_the_passivant": {"charge +2": {"HSE06": [{"eV_higher": 0.23, "net_spin_moment_mu_B": 0, "new_bonds_angstrom": {"N63–H294": 1.01, "N73–C293": 1.42, "N75–C293": 1.41, "N104–C293": 1.38}, "broken_bonds_angstrom": {"N104–Ga108": 2.39}}], "r²SCAN": [{"eV_higher": 0.19, "net_spin_moment_mu_B": 0, "new_bonds_angstrom": {"N63–H294": 1.01, "N73–C293": 1.42, "N75–C293": 1.41, "N104–C293": 1.39}, "broken_bonds_angstrom": {"N104–Ga108": 2.35}}, {"eV_higher": 0.43, "net_spin_moment_mu_B": 0, "new_bonds_angstrom": {"N63–C293": 1.41, "N73–C293": 1.41, "N75–C293": 1.42, "N104–H294": 1.01}}, {"eV_higher": 1.08, "net_spin_moment_mu_B": 0, "new_bonds_angstrom": {"Ga29–N173": 2.14, "Ga29–N246": 2.34, "N44–H294": 1.01, "N63–C293": 1.57, "N73–C293": 1.58, "N75–C293": 1.57, "N104–C293": 1.56}, "broken_bonds_angstrom": {"Ga29–N44": 3.41}}, {"eV_higher": 1.37, "net_spin_moment_mu_B": 0, "new_bonds_angstrom": {"N63–C293": 1.53, "N73–C293": 1.53, "N75–C293": 1.58, "N104–C293": 1.55, "N104–H294": 1.01}, "broken_bonds_angstrom": {"N104–Ga120": 3.02}}, {"eV_higher": 2.37, "net_spin_moment_mu_B": 0, "new_bonds_angstrom": {"N63–C293": 1.55, "N73–C293": 1.58, "N75–C293": 1.55, "N102–H294": 1.02, "N104–C293": 1.59, "Ga118–H294": 1.85}, "broken_bonds_angstrom": {"N102–Ga118": 2.4}}, {"eV_higher": 2.42, "net_spin_moment_mu_B": 0, "new_bonds_angstrom": {"N63–C293": 1.56, "N73–C293": 1.57, "N75–C293": 1.56, "N104–C293": 1.6, "N105–H294": 1.02, "Ga114–H294": 1.86}, "broken_bonds_angstrom": {"N105–Ga114": 2.67}}]}, "charge +1": {"r²SCAN": [{"eV_higher": 0.09, "net_spin_moment_mu_B": 1, "new_bonds_angstrom": {"N63–C293": 1.45, "N73–C293": 1.45, "N75–H294": 1.01, "N104–C293": 1.32}, "broken_bonds_angstrom": {"N104–Ga120": 2.83}}, {"eV_higher": 0.18, "net_spin_moment_mu_B": 1, "new_bonds_angstrom": {"N63–C293": 1.49, "N73–C293": 1.49, "N75–C293": 1.49, "N104–H294": 1.04}}, {"eV_higher": 2.85, "net_spin_moment_mu_B": 1, "new_bonds_angstrom": {"N73–C293": 1.48, "N74–H294": 1.03, "N75–C293": 1.48, "N104–C293": 1.47}}, {"eV_higher": 2.94, "net_spin_moment_mu_B": 1, "new_bonds_angstrom": {"N73–C293": 1.48, "N75–C293": 1.47, "N102–H294": 1.02, "N104–C293": 1.47, "Ga118–H294": 1.84}, "broken_bonds_angstrom": {"N102–Ga118": 2.52}}, {"eV_higher": 3.02, "net_spin_moment_mu_B": 1, "new_bonds_angstrom": {"N73–C293": 1.48, "N75–C293": 1.48, "N104–C293": 1.48, "N105–H294": 1.02, "Ga114–H294": 1.83}, "broken_bonds_angstrom": {"N105–Ga114": 2.57}}]}, "charge 0": {"r²SCAN": [{"eV_higher": 0.12, "net_spin_moment_mu_B": 0, "new_bonds_angstrom": {"N63–C293": 1.55, "N73–C293": 1.55, "N75–C293": 1.56, "C293–H294": 1.08}}, {"eV_higher": 1.03, "net_spin_moment_mu_B": 0, "new_bonds_angstrom": {"N63–C293": 1.58, "N75–C293": 1.56, "N104–C293": 1.53, "C293–H294": 1.08}}]}}, "run_times": ["r²SCAN relaxation in our DFT code, 19 runs (292 to 293 atoms): 60 to 903 s each on 16 vCPUs (AMD EPYC, Intel Xeon).", "search of the defect's forms with the learned potential PET-MAD, 6 runs (292 to 293 atoms): 383 to 725 s each on 16 vCPUs (AMD EPYC, Intel Xeon).", "r²SCAN single point with a search for lower states in our DFT code, 4 runs (292 to 293 atoms): 124 to 408 s each on 16 vCPUs (AMD EPYC, Intel Xeon).", "r²SCAN rough single points on the proposed forms in our DFT code, 20 runs (292 to 293 atoms): 44 to 339 s each on 16 vCPUs (AMD EPYC, AMD EPYC 9755, AMD EPYC 9R45, Intel Xeon, Intel Xeon 6975P-C).", "r²SCAN relaxation in our DFT code, 67 runs (292 to 293 atoms): 11 to 32 s each on one H100.", "relaxations with a learned potential, and not DFT, 17 runs (292 to 293 atoms): 7 to 20 s each on one shared H100.", "r²SCAN single point with a search for lower states in our DFT code, 5 runs (292 to 293 atoms): 12 to 16 s each on one H100.", "HSE06 relaxation in our DFT code (292 atoms): 520 s on 16 vCPUs (AMD EPYC).", "HSE06 single point with a search for lower states in our DFT code (292 atoms): 599 s on 32 vCPUs (AMD EPYC).", "HSE06 relaxation in our DFT code, 11 runs (292 to 293 atoms): 17 to 44 s each on one H100.", "HSE06 single point with a search for lower states in our DFT code, 8 runs (292 to 293 atoms): 39 to 48 s each on one H100.", "HISS single point with a search for lower states in our DFT code, 5 runs (292 to 293 atoms): 54 to 85 s each on one H100.", "HISS single point with a search for lower states in our DFT code (292 atoms): 620 s on 32 vCPUs (AMD EPYC).", "TASK single point with a search for lower states in our DFT code, 5 runs (292 to 293 atoms): 13 to 21 s each on one H100.", "TASK single point with a search for lower states in our DFT code (292 atoms): 135 s on 16 vCPUs (AMD EPYC).", "r²SCAN displacements of hydrogen in our DFT code (293 atoms): 622 s on 16 vCPUs (Intel Xeon 6975P-C)."]}